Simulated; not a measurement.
{"formula": "Rb4Ge(P2S6)2", "space_group": "C2/c", "property": "an insulator's band gap by Slater's half-occupation idea, a semilocal stand-in for GW", "method": {"name": "the DFT-1/2 method, starting from the crystal as relaxed in r²SCAN+rVV10", "program": "VASP 6.6.1; Quantum ESPRESSO 7.5 for the free atoms' tabulated potentials", "run_in": "PBEsol-1/2", "in_general": "Ferreira, Marques and Teles's method (2008) adds to PBEsol the change in an atom's potential on losing half an electron, cut off to give the widest gap. It is self-consistent, without spin–orbit coupling. Against Tran and Blaha's measured gaps (2017), ours average 0.3 eV too wide for 32 semiconductors (at worst 1.0), and too narrow for five wide-gap oxides (0.5), seven wide-gap halides (1.0), and copper(I) oxide and halides (0.9). Quantum ESPRESSO's atomic code gives that change in the potential, and VASP the levels. Our own scripts trim the change, add it to the PAW data, choose the shells and radii, and find the band edges.", "caveats": ["Its base functional and its rule for d shells were kept here partly because the alternatives overshot measured gaps further, and this crystal may have been among those compared."]}, "caution": "Some of these results are doubtful; see the notes after them.", "values": {"band_gap_in_PBEsol-1/2_in_eV": 2.39, "excess_of_the_least_direct_gap_over_the_band_gap_in_PBEsol-1/2_in_eV": 0.09}, "structure": {"cell": {"a": 12.175, "b": 7.989, "c": 23.532, "beta": 100.16}, "sites": [["Rb", "8f", 0.0913, 0.0756, 0.1874], ["Rb", "8f", 0.1873, 0.4783, 0.5479], ["Ge", "4e", 0, 0.5268, 0.25], ["P", "8f", 0.0913, 0.2959, 0.8726], ["P", "8f", 0.1483, 0.4357, 0.3843], ["S", "8f", 0.0442, 0.2997, 0.4204], ["S", "8f", 0.0693, 0.3414, 0.6809], ["S", "8f", 0.0705, 0.2141, 0.9484], ["S", "8f", 0.1425, 0.3686, 0.2936], ["S", "8f", 0.1843, 0.1656, 0.8267], ["S", "8f", 0.1938, 0.0624, 0.5779]], "relaxed_in": "r²SCAN+rVV10", "starting_structure": "a measured one from the Crystallography Open Database"}, "notes_on_the_results": {"notes": ["Band gap in PBEsol-1/2, by VASP, on the structure that r²SCAN+rVV10 gave: 2.39 eV, indirect, from the zone-boundary point k = (0.5, 0.5, 0) to Γ. The least direct gap is 2.48 eV, at the zone-boundary point k = (0.5, 0.5, −0.5). Here k is in the reciprocal axes of the conventional cell.", "In plain PBEsol, the valence top's projection on the atoms' orbitals is 94% S p. Half an electron was taken from S 3p.", "The radius was scanned on a coarser k-mesh, where plain PBEsol gives a gap of 2.09 eV. With S 3p's potential cut off at 1.57, 1.83 and 2.14 Å, the gap is 2.35, 2.39 and 2.28 eV, so 1.76 Å was taken, at the peak of a curve through those.", "With the correction, the projection is 79% S p at the valence top, and 50% S p and 37% Ge s at the conduction bottom. Both edges have much S p in them. The correction lowers all of a shell's orbitals alike, so the method is unreliable for such a gap.", "Band gap in r²SCAN+rVV10 itself, by our DFT code in the ground state: 2.44 eV, indirect, from a point near k = (0.48, 0, −0.48) to a point near k = (0, 0.08, 0)."], "on_the_method": {"caveats": ["With the correction, the projection is 79% S p at the valence top, and 50% S p and 37% Ge s at the conduction bottom. Both edges have much S p in them. The correction lowers all of a shell's orbitals alike, so the method is unreliable for such a gap."]}}, "run_times": {"this_calculation": ["VASP, PBEsol-1/2 ground state and band-edge search, with the coarser runs that choose the correction (42 atoms, 12 k-points): 53 min on 16 vCPUs (AMD EPYC)."]}}